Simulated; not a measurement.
{"formula": "CaB6", "space_group": "Pm-3m", "property": "relaxed structure and ground state", "method": {"name": "HSEsol", "program": "dft", "in_general": "The crystal is relaxed with density functional theory in a plane-wave PAW code, using HSEsol, a hybrid of PBEsol with a quarter of exact exchange at short range, with spin. DFT starts from a learned potential's guess (PET-MAD or PET-OMat) where that lies near the starting structure, and from the starting structure too where the guess goes far. A few collinear magnetic orders are tried wherever a moment survives, and the relaxation keeps the starting symmetry unless such an order lowers it. All this is at 0 K, for perfectly ordered crystals, without zero-point energy, spin–orbit coupling, a Hubbard U or long-range dispersion forces. Here r²SCAN relaxes each crystal first and searches its magnetic orders. HSEsol then relaxes it again on a coarser k-mesh, and its energy is corrected to the usual mesh by the change that r²SCAN shows between the two. In HSE06, where we tested it, that leaves an error of about 2 meV per atom in an insulator, and up to 20 in a metal. Where both functionals give a crystal no moments and a gap of over 0.15 eV, and r²SCAN shows that the coarser mesh displaces its structure, that is corrected in the same way.", "caveats": ["HSEsol keeps HSE06's screening length, which HSE06's authors chose partly by its agreement with 13 solids' measured band gaps, and this crystal may have been among them."]}, "values": {"volume_Å3_per_atom": 9.99, "density_g_per_cm3": 2.49, "formation_energy_eV_per_atom": -0.422, "band_gap_eV": 0.33, "least_direct_gap_eV": 0.33, "magnetic_order": "none"}, "structure": {"cell": {"a": 4.12}, "sites": [["Ca", "1a", 0, 0, 0], ["B", "6f", 0.2024, 0.5, 0.5]], "relaxed_in": "HSEsol", "starting_structure": "a measured one from the Crystallography Open Database", "before_relaxation": {"space_group": "Pm-3m", "cell": {"a": 4.15}, "sites": [["Ca", "1a", 0, 0, 0], ["B", "6f", 0.2, 0.5, 0.5]]}}, "measured": ["Measured at an unlisted temperature: a = 4.150 Å (Zeitschrift für Physikalische Chemie, Abteilung B: Chemie der Elementarprozesse, Aufbau der Materie 19, 314, 1932; COD 1010302). Cells that old were often given in kX units, and so may be 0.2% too short. The relaxed volume is 2.1% smaller. In the measured cell, the relaxed fractional coordinates put every atom within 0.01 Å of its measured place."], "notes_on_the_results": {"notes": ["Relaxed CaB₆: space group Pm-3m, 7 atoms in the primitive cell, 9.99 Å³ per atom, 2.49 g/cm³", "Neighbours: Ca has 24 B at 3.03 Å. B has 5 B (1 at 1.67 and 4 at 1.73 Å) and 4 Ca at 3.03 Å.", "Formation energy: −0.422 eV per atom, from fcc Ca (space group Fm-3m) and α-rhombohedral B (space group R-3m).", "Magnetism: no moments.", "r²SCAN had relaxed the crystal to 10.11 Å³ per atom.", "Band gap (HSEsol): 0.33 eV, direct, at X. On this structure r²SCAN has no gap."]}, "run_times": {"this_calculation": ["r²SCAN single point, 6 runs (7 atoms): from 3 s (1,372 k-points) to 6 s (128 k-points, spin-polarised) on 4 vCPUs (Intel Xeon), summing to 23 s.", "r²SCAN relaxation (7 atoms, 9×9×9 k-mesh, 5 steps): 5 s on 4 vCPUs (AMD EPYC).", "HSEsol relaxation (7 atoms, 256 k-points, 4 steps): 28 s on 16 vCPUs (Intel Xeon).", "r²SCAN single point with band energies, 4 runs (7 atoms, 686 k-points): from 4 s (bands at 7 k-points) to 7 s (bands at 387 k-points) on 4 vCPUs (Intel Xeon), summing to 20 s.", "HSEsol single point with band energies, 3 runs (7 atoms, 256 k-points): from 13 s to 21 s (both of those: bands at 4 k-points) on 16 vCPUs, summing to 51 s.", "Together these used 24 vCPU-minutes."]}}